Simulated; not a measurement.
{"material": "amorphous La₀.₆Ta₀.₄O₁.₃₈N₀.₃₅ on GaN", "family": "amorphous insulators on GaN and silicon carbide", "design": {"channel": "GaN", "host": "La", "guest": "Ta", "share": 0.4, "nitrogen": 0.2}, "what": "one cell of amorphous La₀.₆Ta₀.₄O₁.₃₈N₀.₃₅", "formula": "La21Ta14N13O47", "method": "Quenched from the melt with the learned potential PET-MAD, which also gave the vibrations, and relaxed with its cell in r²SCAN (our DFT code). The gap with vibrations is from one snapshot, so its difference from the gap at rest is noisy. A gap is at Γ. It passes over one filled level for every 20 anions, and up to as many empty ones that are spread over fewer than ten atoms. The optical permittivity is from r²SCAN in VASP.", "check_against_measurements": {"summary": "Barriers for holes were compared with 18 photoemission values from three groups, mostly of simple oxides on GaN. A change of insulator within one group's values was 0.63 eV off, against 1.03 eV for predicting no change, but among the metal oxides alone it was hardly better than predicting no change. Barriers for electrons failed the same check (1.6 eV off, no better than no change), and oxynitrides, the interface's own dipole and the other properties are unchecked.", "properties": {"barrier for holes": {"bar": "missed, with an error in a change of 0.63 eV, where 0.5 was allowed and predicting no change gives 1.03", "least_change_taken_as_resolved": "0.65 eV"}}, "failed": {"barrier for electrons": "an error in a change of 1.63 eV, against a bar of 0.50 and 1.60 for predicting no change"}}, "known_limit": "Against 12 measured cases on GaN and SiC, ten of this method's conduction edges were within about 0.8 eV, as often high as low. MgO's was about 3 eV too low, and that of an oxide of Al and Ti 1.5 eV too high. So a change in the barrier for electrons between insulators was no better than predicting none.", "caveats": ["By our own rule, a cell is partly crystallised if its cations' strongest Bragg peak is over half a perfect crystal's. Glassy ones have 0.15 to 0.4 of it, and some lie between.", "The hybrid's gaps of these glasses can miss those of real films by about 2 eV either way. Silica's is 9.9 eV against a measured 8.9 (Afanas'ev and Stesmans, 2000), and MgO's barriers on GaN are 2.3 eV for holes and 0.1 for electrons, against a measured 1.2 and 2.8 (Supardan and colleagues, 2019)."], "quench_ps": 14.1, "partly_crystallised": false, "density_g_cm3": 6.816, "optical_permittivity_zz": 4.449, "gap_ev": {"r2scan": 3.426, "hse06": 4.255, "dielectric_dependent_pbe0": 4.801, "dielectric_dependent_pbe0_with_vibrations": 4.424}, "cations": {"La": {"anions_around": 7.048, "median_bond_angstrom": 2.524}, "Ta": {"anions_around": 5.0, "median_bond_angstrom": 1.946}}, "largest_force_left_ev_angstrom": 0.027, "structure_from_learned_potential": {"lattice_angstrom": [[11.576, 0.0, 0.0], [0.0, 11.576, 0.0], [0.0, 0.0, 11.576]], "sites_fractional": [["N", 0.6084, 0.2802, 0.2399], ["Ta", 0.8148, 0.9605, 0.0404], ["O", 0.9406, 0.4226, 0.0579], ["O", 0.1362, 0.1146, 0.7541], ["La", 0.9055, 0.2845, 0.9112], ["La", 0.4661, 0.5373, 0.6531], ["N", 0.6735, 0.7549, 0.3221], ["N", 0.9569, 0.0416, 0.0471], ["O", 0.8227, 0.4745, 0.8633], ["O", 0.3795, 0.4011, 0.5466], ["La", 0.246, 0.2683, 0.6241], ["O", 0.2902, 0.645, 0.5834], ["Ta", 0.354, 0.9308, 0.0897], ["O", 0.4808, 0.1023, 0.3863], ["Ta", 0.33, 0.6785, 0.9521], ["La", 0.9036, 0.1614, 0.4279], ["La", 0.0538, 0.8283, 0.9446], ["N", 0.328, 0.5206, 0.9907], ["La", 0.6216, 0.0471, 0.2518], ["N", 0.5305, 0.4315, 0.8363], ["Ta", 0.7532, 0.34, 0.1921], ["La", 0.657, 0.5874, 0.9108], ["O", 0.3047, 0.4024, 0.2066], ["O", 0.5432, 0.6695, 0.5191], ["O", 0.4035, 0.8623, 0.9367], ["O", 0.0898, 0.4858, 0.5262], ["O", 0.4528, 0.5306, 0.334], ["O", 0.1939, 0.9673, 0.0056], ["Ta", 0.1034, 0.0613, 0.1347], ["N", 0.2912, 0.7499, 0.105], ["La", 0.2608, 0.0516, 0.4168], ["N", 0.395, 0.8718, 0.4495], ["N", 0.425, 0.8564, 0.6906], ["O", 0.5939, 0.6555, 0.101], ["N", 0.7229, 0.4992, 0.2119], ["O", 0.6807, 0.0511, 0.045], ["O", 0.3578, 0.1058, 0.6158], ["O", 0.7462, 0.2426, 0.7894], ["Ta", 0.5236, 0.8444, 0.8153], ["La", 0.3509, 0.2135, 0.1874], ["La", 0.3096, 0.0467, 0.825], ["La", 0.1277, 0.566, 0.7108], ["O", 0.9259, 0.9747, 0.5631], ["O", 0.0673, 0.8288, 0.1901], ["O", 0.8758, 0.3233, 0.3032], ["Ta", 0.7501, 0.6648, 0.1905], ["O", 0.0551, 0.0533, 0.2936], ["La", 0.5361, 0.0198, 0.5664], ["Ta", 0.3159, 0.8081, 0.5729], ["O", 0.9674, 0.6696, 0.8218], ["O", 0.7489, 0.2879, 0.0323], ["O", 0.268, 0.0123, 0.2094], ["O", 0.0737, 0.6331, 0.0437], ["O", 0.4801, 0.8981, 0.1829], ["O", 0.1015, 0.539, 0.2548], ["Ta", 0.7298, 0.3039, 0.6333], ["La", 0.9296, 0.5025, 0.4077], ["O", 0.4696, 0.6735, 0.8586], ["N", 0.1546, 0.2096, 0.1049], ["O", 0.2918, 0.2505, 0.3984], ["La", 0.1457, 0.4214, 0.0869], ["O", 0.0971, 0.1374, 0.5311], ["O", 0.0563, 0.4491, 0.8692], ["O", 0.8887, 0.6624, 0.2818], ["O", 0.832, 0.8824, 0.9034], ["La", 0.5886, 0.1916, 0.9266], ["Ta", 0.9419, 0.5541, 0.947], ["O", 0.369, 0.2322, 0.8227], ["O", 0.022, 0.9057, 0.7643], ["O", 0.6617, 0.7577, 0.7859], ["O", 0.2883, 0.4467, 0.757], ["O", 0.6926, 0.8733, 0.5595], ["Ta", 0.1522, 0.6942, 0.1961], ["N", 0.181, 0.9063, 0.575], ["La", 0.4956, 0.4748, 0.1559], ["N", 0.8022, 0.0354, 0.3134], ["Ta", 0.0696, 0.0086, 0.6387], ["O", 0.6263, 0.4203, 0.5865], ["O", 0.4118, 0.0711, 0.0266], ["O", 0.5615, 0.0029, 0.8132], ["O", 0.8095, 0.8389, 0.1464], ["La", 0.9151, 0.8811, 0.3289], ["La", 0.5176, 0.3021, 0.4357], ["Ta", 0.3859, 0.3891, 0.8859], ["La", 0.4507, 0.7349, 0.3058], ["O", 0.2429, 0.6964, 0.331], ["La", 0.26, 0.4842, 0.3927], ["O", 0.8246, 0.6625, 0.5331], ["O", 0.2125, 0.7125, 0.8486], ["O", 0.822, 0.6422, 0.0292], ["O", 0.871, 0.3364, 0.5617], ["La", 0.8465, 0.8232, 0.7061], ["O", 0.4474, 0.3105, 0.0292], ["Ta", 0.6846, 0.7316, 0.4834], ["N", 0.6714, 0.1857, 0.5432]]}, "structure_after_r2scan": {"lattice_angstrom": [[11.48, -0.024, -0.056], [-0.024, 11.675, -0.018], [-0.056, -0.018, 11.604]], "sites_fractional": [["N", 0.6068, 0.2868, 0.2441], ["Ta", 0.8123, 0.9571, 0.0326], ["O", 0.9378, 0.4231, 0.0626], ["O", 0.1399, 0.1119, 0.7501], ["La", 0.9111, 0.2751, 0.9257], ["La", 0.4664, 0.5353, 0.6537], ["N", 0.6715, 0.7487, 0.3227], ["N", 0.9524, 0.0429, 0.0438], ["O", 0.8159, 0.4756, 0.8655], ["O", 0.3799, 0.4012, 0.5449], ["La", 0.2466, 0.2658, 0.6225], ["O", 0.289, 0.6427, 0.5833], ["Ta", 0.3519, 0.9334, 0.0862], ["O", 0.4841, 0.1005, 0.3833], ["Ta", 0.3302, 0.6781, 0.954], ["La", 0.9019, 0.1632, 0.436], ["La", 0.0548, 0.8246, 0.9436], ["N", 0.3297, 0.5204, 0.9901], ["La", 0.6211, 0.0529, 0.2439], ["N", 0.5323, 0.4326, 0.839], ["Ta", 0.7546, 0.3429, 0.1972], ["La", 0.6555, 0.5926, 0.9108], ["O", 0.3059, 0.4009, 0.2103], ["O", 0.5401, 0.6704, 0.5235], ["O", 0.4036, 0.8627, 0.9366], ["O", 0.0891, 0.4876, 0.5234], ["O", 0.4494, 0.5417, 0.3302], ["O", 0.1914, 0.9697, 0.0033], ["Ta", 0.1, 0.0634, 0.1325], ["N", 0.2869, 0.7527, 0.1042], ["La", 0.2626, 0.0497, 0.4157], ["N", 0.3976, 0.8744, 0.4489], ["N", 0.421, 0.8584, 0.6899], ["O", 0.5945, 0.6564, 0.1003], ["N", 0.7278, 0.5024, 0.215], ["O", 0.6798, 0.0489, 0.0349], ["O", 0.3655, 0.1102, 0.6118], ["O", 0.7526, 0.24, 0.7972], ["Ta", 0.5223, 0.8448, 0.8135], ["La", 0.3508, 0.2142, 0.1871], ["La", 0.3147, 0.0457, 0.8195], ["La", 0.1275, 0.5618, 0.7107], ["O", 0.9282, 0.9688, 0.5589], ["O", 0.0624, 0.8322, 0.1847], ["O", 0.8755, 0.3241, 0.3103], ["Ta", 0.7505, 0.6658, 0.1895], ["O", 0.0507, 0.0539, 0.2906], ["La", 0.5415, 0.0145, 0.5647], ["Ta", 0.3178, 0.8054, 0.5688], ["O", 0.9671, 0.6636, 0.8202], ["O", 0.7497, 0.2823, 0.0413], ["O", 0.2656, 0.0162, 0.2055], ["O", 0.0745, 0.6321, 0.0437], ["O", 0.4783, 0.9035, 0.1824], ["O", 0.1014, 0.5408, 0.2553], ["Ta", 0.7335, 0.304, 0.6419], ["La", 0.9303, 0.5085, 0.4002], ["O", 0.4683, 0.6772, 0.8574], ["N", 0.1479, 0.2121, 0.1021], ["O", 0.2937, 0.2471, 0.3978], ["La", 0.1466, 0.4243, 0.0895], ["O", 0.0982, 0.134, 0.5293], ["O", 0.0543, 0.4437, 0.8741], ["O", 0.8937, 0.6714, 0.2802], ["O", 0.8363, 0.8739, 0.9001], ["La", 0.5882, 0.1925, 0.9238], ["Ta", 0.939, 0.5497, 0.9452], ["O", 0.3722, 0.2321, 0.8234], ["O", 0.0253, 0.9033, 0.7621], ["O", 0.6606, 0.7589, 0.7811], ["O", 0.2871, 0.4421, 0.7564], ["O", 0.6975, 0.8679, 0.5562], ["Ta", 0.1468, 0.6982, 0.1956], ["N", 0.1863, 0.9069, 0.5734], ["La", 0.4985, 0.4747, 0.16], ["N", 0.7935, 0.038, 0.3238], ["Ta", 0.0725, 0.0046, 0.6361], ["O", 0.6301, 0.4194, 0.5913], ["O", 0.4136, 0.072, 0.0261], ["O", 0.5592, 0.0038, 0.81], ["O", 0.7985, 0.8457, 0.1465], ["La", 0.9103, 0.8865, 0.3286], ["La", 0.5182, 0.295, 0.4421], ["Ta", 0.387, 0.3892, 0.8868], ["La", 0.4482, 0.7406, 0.3011], ["O", 0.2364, 0.7039, 0.3327], ["La", 0.2606, 0.4896, 0.3939], ["O", 0.8261, 0.6591, 0.5335], ["O", 0.2129, 0.7095, 0.8484], ["O", 0.8251, 0.6435, 0.0313], ["O", 0.8759, 0.3296, 0.5719], ["La", 0.8503, 0.8168, 0.702], ["O", 0.4459, 0.3112, 0.0299], ["Ta", 0.6841, 0.7263, 0.4832], ["N", 0.6723, 0.1862, 0.5524]]}, "run_times": ["r²SCAN and HSE06 on the channel's crystal in our DFT code (4 atoms): 11 s on 16 vCPUs (Intel Xeon).", "melt, quench and vibrations of the glass with PET-MAD, 6 runs (95 atoms): 1,304 to 1,550 s each on 4 vCPUs (AMD EPYC, Intel Xeon).", "r²SCAN relaxation of the glass in our DFT code, 6 runs (95 atoms): 236 to 1,063 s each on 16 vCPUs (Intel Xeon).", "levels of the glass in our DFT code, once with HSE06 and twice with dielectric-dependent PBE0, 6 runs (95 atoms): 405 to 642 s each on 16 vCPUs (Intel Xeon).", "melt and quench of the insulator on the channel with PET-MAD, 10 runs (277 atoms): 941 to 5,891 s each on 16 vCPUs (AMD EPYC, Intel Xeon).", "r²SCAN relaxation of the stack in our DFT code, 10 runs (367 atoms): 528 to 1,351 s each on 16 vCPUs (Intel Xeon)."]}